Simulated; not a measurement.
{"formula": "Ba4Au3Ga", "space_group": "Pmm2", "property": "optical response and colour of a metal", "method": {"name": "r²SCAN", "program": "dft", "known_error": "In our tests on 21 metals, its reflectance near 633 nm missed the measured one by 4 percentage points in the median, but by 19 to 28 in copper, TiN and AuAl₂, and in an earlier test by 38 in VN."}, "notes": ["The spectrum is that of independent particles, without local fields or spin–orbit coupling. The free electrons' damping isn't calculated, but taken as 0.1 eV. The transitions between bands are smeared by 0.1 eV, and their lifetimes, which would smooth peaks and dips, are left out.", "A reflectance is a flat surface's at normal incidence, and the colour is that of its mirror reflection in daylight. They and ε are means over polarisations. The film is free-standing and has that mean ε, and the sunlight is AM1.5G. The sphere is far smaller than the wavelength, and a value for a range is a mean over photon energy.", "r²SCAN puts the filled d bands of Au too high, so any transitions from them begin too low, in a true metal by some tenths of an eV.", "The lowest plasmon is taken as the first energy at which ε₁ rises through zero with an ε₂ under 2, or under 5 if that zero is sharp. The strongest peak of energy loss can lie far higher."], "structure": {"cell": {"a": 4.603, "b": 4.892, "c": 12.148}, "sites": [["Ba", "1a", 0, 0, 0], ["Ba", "1b", 0, 0.5, 0.2844], ["Ba", "1c", 0.5, 0, 0.5059], ["Ba", "1d", 0.5, 0.5, 0.7765], ["Au", "1a", 0, 0, 0.7148], ["Au", "1b", 0, 0.5, 0.5659], ["Au", "1c", 0.5, 0, 0.1977], ["Ga", "1d", 0.5, 0.5, 0.0839]], "relaxed_in": "r²SCAN", "starting_structure": "a calculated one from the Alexandria database"}, "values": {"unscreened_plasma_energy_of_free_electrons_eV": 2.9, "least_unscreened_plasma_energy_over_polarisations_eV": 1.59, "polarisation_of_plasmon_and_onset": "along b", "lowest_plasmon_eV": 7.4, "interband_onset_eV": null, "reflectance_percent": {"450 nm": 33, "550 nm": 47, "633 nm": 53, "650 nm": 54}, "permittivity_at_633_nm": {"ε1": -4.5, "ε2": 9.0}, "interband_ε2": {"0.5 eV": 58, "0.75 eV": 35, "1 eV": 23, "1.25 eV": 16, "1.5 eV": 15, "2 eV": 8.4, "3 eV": 5.0, "5 eV": 5.8}, "plasmonic_quality_−ε1/ε2_at_633_nm": 0.5, "colour_CIELAB": {"L*": 74, "a*": 0, "b*": 16, "C*": 16}, "sunlight_absorbed_by_an_opaque_piece_percent": 46, "daylight_through_a_10_nm_film_percent": 50, "width_of_hyperbolic_range_eV": 0.0, "absorption_of_a_small_sphere_in_water_um2_per_um3": {"400 to 700 nm": 35, "700 to 1350 nm": 9.0}, "mean_interband_ε2_from_800_to_2500_nm": 27}, "ground_state": {"method": "r²SCAN", "program": "dft", "energy_above_hull_meV_per_atom": 39, "magnetic_order": "none"}, "notes_on_the_results": {"notes": ["The free electrons' plasma energy is 2.90 eV (3.3 along a, 3.4 along b and 1.6 along c). The plasmon is given for light polarised along b, where the crystal conducts best. That polarisation's ε₁ first rises through zero at 2.32 eV, but with an ε₂ of 7.6 that is too damped to count as a plasmon. The lowest zero that is sharp, or has little loss, is the plasmon at 7.40 eV. By axis, the lowest plasmons are: 7.96 eV (a zero at 2.95 eV is too damped) along a, 7.40 eV (a zero at 2.32 eV is too damped) along b and 2.74 eV (a zero at 0.11 eV is too damped) along c.", "Up to 8 eV, the mean ε₂ of the transitions between bands has local peaks of 6.2 at 3.4 eV and 5.8 at 5.0 eV. For light polarised along b, the ε₂ of the transitions between bands is already over 1 at 0.3 eV, the lowest energy that is looked at, so no onset is given. A clear window, in which it stays under 1 just above the plasmon, is looked for only where the plasmon lies under 5 eV.", "At 633 nm, by axis, ε is −4.7 + 8.7i along a, −2.8 + 6.8i along b and −6.1 + 11i along c. Depending on the polarisation, it reflects 54% along a, 47% along b and 58% along c, a contrast of 11 points.", "Between 0.5 and 5 eV, a small sphere of it in water absorbs with its most prominent peak at 2.66 eV, where its cross-section for each volume is 46 μm² per μm³ and ε is −1.4 + 3.6i for the polarisation that absorbs most. By 5 eV that cross-section has risen further, to 71. The sphere's plasmon needs ε₁ near −3.5 and a small ε₂.", "From 3.42 eV to 4.30 eV, ε₁ is negative for one polarisation and positive for another, and that is the widest of several such stretches. But to count as hyperbolic it has to be larger in size than ε₂ in both, and no such range is 0.05 eV wide. Within that stretch it comes nearest at 3.72 eV, where ε is 2.9 + 3.1i along a, −1.5 + 6.4i along b and −0.17 + 6.4i along c."]}, "run_times": {"this_property": ["r²SCAN single point with independent-particle optics (8 atoms, 240 k-points, 120-point k-mesh for the optics, 150 bands, k·p interpolation between the k-points): 2.4 min on 4 vCPUs (AMD EPYC)."]}}